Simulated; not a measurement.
{"formula": "SrLaAgTe3", "space_group": "Pnma", "property": "effective masses", "method": {"name": "r²SCAN+rVV10 without spin–orbit coupling or phonons, as the bare bands' conductivity masses, averaged over each edge's carriers at 300 K", "program": "The DFT code and BoltzTraP2 26.3.1", "known_error": "In our tests against HSE06 with spin–orbit coupling, r²SCAN's mean masses were 8% off for the electrons of 12 semiconductors and 13% off for the holes of nine, which were mostly too light."}, "notes": ["A carrier's mass is the harmonic mean over directions.", "The distance to the next band is the least at one k-point, among the states within 0.1 eV of the edge.", "Spin–orbit coupling on its heavy atoms can change the masses markedly.", "The remaining notes are on the crystal's structure and ground state.", "r²SCAN+rVV10 puts Cu's and Ag's filled d levels too high, so such a compound's gap is typically 0.6 to 1.1 eV too narrow, and can close.", "With spin–orbit coupling a gap in r²SCAN+rVV10 is usually too narrow, so it needn't be nearer the real one than the gap without."], "caution": "The crystal's structure or ground state is in some doubt; see the notes after the results.", "values": {"electron_mass_mₑ": 0.74, "electron_masses_by_direction_mₑ": {"along b": 0.42, "along a": 1.2, "along c": 1.2}, "electron_density_of_states_mass_mₑ": 0.88, "effective_density_of_conduction_states_at_300_K_per_cm3": 2.1e+19, "conduction_bottom_at": "Γ", "distance_to_the_next_conduction_band_eV": 0.09, "hole_mass_mₑ": 0.97, "hole_masses_by_direction_mₑ": {"along a": 0.75, "along b": 0.99, "along c": 1.3}, "hole_density_of_states_mass_mₑ": 1.4, "effective_density_of_valence_states_at_300_K_per_cm3": 4.2e+19, "valence_top_at": "Γ", "distance_to_the_next_valence_band_eV": 0.0}, "structure": {"cell": {"a": 11.794, "b": 4.508, "c": 14.778}, "sites": [["Ag", "4c", 0.2365, 0.25, 0.2249], ["Sr", "4c", 0.2761, 0.25, 0.5066], ["La", "4c", 0.0185, 0.25, 0.7431], ["Te", "4c", 0.0477, 0.25, 0.1086], ["Te", "4c", 0.2647, 0.25, 0.8408], ["Te", "4c", 0.4127, 0.25, 0.0992]], "relaxed_in": "r²SCAN+rVV10", "starting_structure": "a calculated one from the Open Quantum Materials Database"}, "ground_state": {"method": "r²SCAN+rVV10", "program": "dft", "energy_above_hull_meV_per_atom": 14, "magnetic_order": "none"}, "notes_on_the_results": {"notes": ["The remaining notes are on the crystal's structure and ground state.", "The ground state's band edges weren't searched for again with spin–orbit coupling, so its gap with that may be too wide."]}, "run_times": {"this_property": ["r²SCAN+rVV10 single point with band energies, 6 runs (24 atoms, 12 k-points): from 33 s (bands at 22 k-points) to 6.5 min (bands at 320 k-points) on 16 vCPUs (Intel Xeon), summing to 20 min.", "BoltzTraP2, band interpolation and Boltzmann transport (24 atoms, 12 bands, 449 irreducible k-points): 7 s on 4 vCPUs (AMD EPYC).", "Together these used 5.4 vCPU-hours."]}}